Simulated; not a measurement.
{"formula": "MgAg2In2", "space_group": "Pmmn", "property": "electric field gradients and quadrupole couplings", "method": {"name": "r²SCAN", "program": "dft", "known_error": "In our tests on 74 crystals, 83 quadrupole couplings of various elements lay typically 10% from the measured ones, and within 25% four times in five, though small ones can be far off."}, "notes": ["The gradients are for atoms at rest. Vzz is the tensor's principal value of largest size. A coupling is the size of eQVzz/h, for the isotope's tabulated quadrupole moment Q (Stone, IAEA, INDC(NDS)-0833, 2021). A site's number counts its element's sites in the structure's order.", "Spin–orbit coupling is left out, which can move the gradients at and beside In. In our tests it moved some heavy elements' by next to nothing, and Bi's in Bi₂Se₃ by over half."], "caution": "Some of these results are doubtful; see the notes after them.", "structure": {"origin_choice": 2, "cell": {"a": 4.691, "b": 4.686, "c": 9.747}, "sites": [["Mg", "2a", 0.25, 0.25, 0.1744], ["Ag", "2b", 0.25, 0.75, 0.002], ["Ag", "2b", 0.25, 0.75, 0.3332], ["In", "2a", 0.25, 0.25, 0.5003], ["In", "2a", 0.25, 0.25, 0.8255]], "relaxed_in": "r²SCAN", "starting_structure": "a calculated one from the Alexandria database"}, "values": {"sites": {"Mg": {"Vzz_1e21_V_per_m2": -0.82, "asymmetry": 0.72, "isotope": "25Mg", "quadrupole_coupling_size_MHz": 3.94, "highest_NQR_line_MHz": 1.09}, "Ag1": {"Vzz_1e21_V_per_m2": -1.43, "asymmetry": 0.2}, "Ag2": {"Vzz_1e21_V_per_m2": -2.27, "asymmetry": 0.67}, "In1": {"Vzz_1e21_V_per_m2": -5.34, "asymmetry": 0.12, "Vzz_axis": "along c (along its bonds to In and Mg)", "isotope": "115In", "quadrupole_coupling_size_MHz": 99.8, "highest_NQR_line_MHz": 16.6}, "In2": {"Vzz_1e21_V_per_m2": -7.16, "asymmetry": 0.6, "Vzz_axis": "along a", "isotope": "115In", "quadrupole_coupling_size_MHz": 134, "highest_NQR_line_MHz": 21.6}}}, "ground_state": {"method": "r²SCAN", "program": "dft", "energy_above_hull_meV_per_atom": 1, "magnetic_order": "none"}, "notes_on_the_results": {"notes": ["At In1, a coarser mesh of k-points changes the gradient by 8%.", "At In2, a coarser mesh of k-points changes the gradient by 6%.", "By Löwdin's projections, In1's p orbital along the axis of Vzz holds 0.86 electrons, and the two across it 0.70 each on average; In2's p orbital along the axis of Vzz holds 1.09 electrons, and the two across it 0.91 each on average. These counts move charge from anions to cations, so they compare only between sites with like neighbours, and to about 0.03 electron. In our tests an imbalance of under 0.2 electron followed the gradient poorly.", "At Mg, Ag1 and Ag2, a coarser mesh of k-points may change the gradient by up to a quarter, or by 0.04 × 10²¹ V/m² where it is small."]}, "run_times": {"this_property": ["r²SCAN single point with electric field gradients, 2 runs (10 atoms): 15 s (900 k-points) and 25 s (1,890 k-points) on 16 vCPUs (AMD EPYC).", "r²SCAN single point (10 atoms, 432 k-points): 42 s on 4 vCPUs (AMD EPYC).", "Together these used 13 vCPU-minutes."]}}